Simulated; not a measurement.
{"formula": "BaMn2(P2O7)2", "space_group": "P-1", "property": "a calculation that gave no result", "of": {"calculation": "a core-hole calculation", "settings": {"element": "Mn", "functional": "hse06"}}, "method": {"name": "a core-hole calculation in HSE06, for the crystal as relaxed in r²SCAN+U (U = 1.7 eV on Mn)", "program": "dft"}, "notes": ["The remaining notes are on the crystal's structure and ground state.", "In our tests on oxides, the gap in r²SCAN with a U missed measured ones by 0.5 eV on average, and was about as often too wide as too narrow.", "r²SCAN+U can choose the wrong magnetic order, or give one to a crystal that really has none."], "structure": {"cell": {"a": 6.038, "b": 6.101, "c": 8.196, "alpha": 96.87, "beta": 100.2, "gamma": 105.08}, "sites": [["Ba", "1a", 0, 0, 0], ["Mn", "2i", 0.3798, 0.6918, 0.2324], ["P", "2i", 0.1764, 0.4697, 0.8028], ["P", "2i", 0.4797, 0.2448, 0.3356], ["O", "2i", 0.0726, 0.6872, 0.269], ["O", "2i", 0.2028, 0.647, 0.9546], ["O", "2i", 0.2558, 0.6036, 0.6566], ["O", "2i", 0.3164, 0.3664, 0.2372], ["O", "2i", 0.3288, 0.3059, 0.836], ["O", "2i", 0.4339, 0.0157, 0.2172], ["O", "2i", 0.4532, 0.2299, 0.5105]], "relaxed_in": "r²SCAN+U (U = 1.7 eV on Mn)", "starting_structure": "a guess, made by putting other elements into another crystal's structure, and relaxing or resizing it with learned potentials"}, "ground_state": {"method": "r²SCAN+U", "program": "dft", "energy_above_hull_meV_per_atom": 0, "magnetic_order": "antiferromagnetic"}, "notes_on_the_results": {"notes": ["The supercell needed more memory than a run is given here."]}, "run_times": {"this_calculation": ["HSE06 single point (21 atoms, 48 k-points, spin-polarised): 14 min on 16 vCPUs (AMD EPYC).", "PBEsol+U DFPT permittivity and Born charges with their ground state (21 atoms, 75 k-points, further k-points of its own for the field's response, spin-polarised): 1.9 min on 16 vCPUs (Intel Xeon).", "pydefect, image-charge correction: 1 s on 4 vCPUs (AMD EPYC).", "HSE06 ΔSCF core-level binding energy from a ground state and a core-hole run, out of memory (84 atoms, 12 k-points, spin-polarised): 20 s on 32 vCPUs (Intel Xeon).", "Together these used 4.4 vCPU-hours."]}}